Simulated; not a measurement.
{"formula": "KEuGeS4", "space_group": "P2_1", "property": "the optical frequencies, with the atoms that move in each", "method": {"name": "lattice dynamics at Γ, starting from the crystal as relaxed in HSE06+D3", "program": "our DFT code", "run_in": "HSE06+D3", "as_run": ["Our DFT code calculated the vibrations at Γ by perturbation theory in HSE06+D3, for the relaxed crystal, in its magnetic order. The force constants come from a coarser k-mesh than usual, on which soft polar vibrations come out too soft."], "in_general": "The harmonic frequencies at the zone centre of the primitive cell are calculated in the ground state's own method and magnetic order, for a metal or an insulator. They leave out the longitudinal shift, anharmonicity and the rest of the zone, so they can't show that a crystal is stable. Against 15 or more crystals' measurements, r²SCAN's and HSE06's highest frequency was typically 2 or 3% off, more if soft. Our DFT code gives the force constants, or VASP the forces on displaced atoms, from which our own scripts take them. The scripts impose the crystal's symmetry and the acoustic sum rule, and find the modes."}, "notes": ["Our DFT code calculated the vibrations at Γ by perturbation theory in HSE06+D3, for the relaxed crystal, in its magnetic order. The force constants come from a coarser k-mesh than usual, on which soft polar vibrations come out too soft."], "values": {"lowest_optical_vibration_at_Γ_in_cm⁻¹": 75, "highest_vibration_at_Γ_without_the_longitudinal_shift_in_cm⁻¹": 436}, "structure": {"cell": {"a": 6.484, "b": 6.579, "c": 8.395, "beta": 108}, "sites": [["K", "2a", 0.2356, 0, 0.4369], ["Eu", "2a", 0.2663, 0.9792, 0.9439], ["Ge", "2a", 0.2818, 0.5191, 0.1823], ["S", "2a", 0.0714, 0.5763, 0.9246], ["S", "2a", 0.0837, 0.5254, 0.3489], ["S", "2a", 0.4689, 0.2593, 0.772], ["S", "2a", 0.4837, 0.2448, 0.2118]], "relaxed_in": "HSE06+D3", "starting_structure": "a measured one from the Crystallography Open Database"}, "notes_on_the_results": {"notes": ["Optical vibrations at Γ in cm⁻¹, each with the element that has the largest share of its kinetic energy: 75 (64% K), 76 (48% K), 76 (44% Eu), 83 (43% K), 83 (60% Eu), 85 (49% K), 87 (30% S), 101 (40% S), 108 (48% K), 115 (40% K), 123 (63% S), 127 (32% Eu), 128 (78% S), 138 (48% K), 146 (65% K), 147 (38% Eu), 148 (46% S), 154 (54% S), 160 (93% S), 177 (80% S), 190 (93% S), 197 (86% S), 203 (91% S), 208 (90% S), 217 (90% S), 237 (93% S), 242 (83% S), 250 (86% S), 250 (84% S), 261 (91% S), 274 (92% S), 391 (98% S), 394 (69% S), 394 (69% S), 395 (98% S), 416 (69% S), 420 (67% S), 435 (66% S), 436 (65% S).", "Each element's frequency in cm⁻¹, if one of its atoms moved in every primitive cell, all in step, with the other atoms held, as a root mean square over sites and directions: K 110, Eu 119, Ge 263 and S 263. The root mean square of all the frequencies at Γ, with the three acoustic ones as zero, is 230 cm⁻¹."]}, "run_times": {"this_calculation": ["Our DFT code, HSE06+D3 DFPT Γ-point phonons with their ground state (14 atoms, 12 k-points, spin-polarised): 68 min on 32 vCPUs (AMD EPYC)."]}}